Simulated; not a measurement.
{"formula": "MgSe2O5", "space_group": "Pbcn", "property": "point defect", "of": {"defect": "Mg vacancy"}, "method": {"name": "HSE06 supercell at one k-point, with the atoms held where r²SCAN left them after a search in PBEsol, and corrected for its size", "program": "VASP 6.6.1, with our DFT code for the band gap and the permittivities, and pydefect 0.10.1 for the correction", "known_error": "This sort of defect wasn't checked systematically, but donors' levels deeper than 0.1 eV were 0.3 eV from measured ones on average, and anion vacancies' 0.5 eV; it binds localised holes less deeply than our study in r²SCAN, by up to 2 eV in the widest gaps."}, "notes": ["Charges from +2 to −2 were calculated, in a supercell of 128 atoms whose images lie 12.4 Å apart. There, at one mean-value k-point, away from Γ, VASP relaxed 33 defect structures with PBEsol, and then, with r²SCAN, the best at each charge that the defect held. A relaxation stops, often at its first step in the second functional, once it is predicted to gain under 4 meV more in the first or 8 meV in the second, and that gain is counted. One that runs out of steps may have up to 50 meV left. The size correction (after Kumagai and Oba) uses a static permittivity of 6.8 to 11.4 by axis.", "Each charge's spin was chosen at a k-point that splits degenerate levels, and in PBEsol unless another came close there, so a higher one may be the true one. Only the nearest neighbours are listed, so longer bonds may be left out.", "The remaining notes are on the crystal's structure and ground state.", "The gap in r²SCAN is typically 20 to 30% too narrow, by our tests."], "caution": "Some of these results are doubtful; see the notes after them.", "structure": {"cell": {"a": 6.825, "b": 10.39, "c": 6.044}, "sites": [["Mg", "4c", 0, 0.0601, 0.25], ["Se", "8d", 0.1329, 0.3456, 0.0304], ["O", "4c", 0, 0.4315, 0.25], ["O", "8d", 0.1576, 0.0679, 0.5477], ["O", "8d", 0.1912, 0.2086, 0.1572]], "relaxed_in": "r²SCAN", "starting_structure": "a calculated one from the Materials Project"}, "values": {"host_band_gap_eV": 4.4, "stable_charges": null, "transition_levels": [{"charges": "+2/0", "above_valence_band_eV": null, "below_conduction_band_eV": null}, {"charges": "0/-2", "above_valence_band_eV": null, "below_conduction_band_eV": null}]}, "ground_state": {"method": "r²SCAN", "program": "our DFT code", "energy_above_hull_meV_per_atom": 0, "magnetic_order": "none"}, "notes_on_the_results": {"notes": ["VASP then ran HSE06 on five of the defect's structures and on the perfect cell, with the atoms held. Those are the states that were stable in r²SCAN or might become so, and the hybrid hasn't tested any other charge. The valence-band top is the perfect cell's highest level, moved by r²SCAN's step from its k-point to the true top, and the gap of 4.4 eV is HSE06's by our DFT code.", "As the Fermi level rises through the gap, the defect's charge seems to go from +2 to 0, then −2. (+2/0) isn't settled, and came out 0.52 eV above the valence-band top and 3.87 eV below the conduction-band bottom. It takes more than one electron at once (negative U), and there the charge +1 lies 0.27 eV higher. (0/−2) isn't settled: at a charge of −1, the study in r²SCAN, with self-interaction taken out, traps its hole, and the hybrid binds it less than that study does, and by under 0.6 eV if at all, on a structure from that study. Whatever that state's energy, the charges 0 and −2 cross 0.78 eV above the valence-band top and 3.61 eV below the conduction-band bottom. The charge of 0 may not be stable at all, since the state at a charge of −1 may lie lower.", "Counting from the valence-band top, the study from r²SCAN's energies, in the same gap, has (+2/−1) unsettled at 0.39 eV; (−1/−2) at 1.24 eV. That study's energy at a charge of −1 isn't plain r²SCAN's, whose self-interaction tends to spread a carrier. The trapped hole's energy is taken from its orbital, as calculated in the same structure without that carrier.", "At a charge of −2, its 6 nearest O (at first 2.10 Å away) move about 0.2 Å outwards. At a charge of 0, its 6 nearest O (at first 2.10 Å away) move by up to 0.3 Å outwards and 0.2 Å inwards, and two O have formed a bond of 1.44 Å. At a charge of +2, with two unpaired electrons and 97% of the atoms' spin on two O, one O atom nearby moves 2.0 Å, into the empty site, and then has 1 O at 1.24 Å.", "At a charge of +2, HSE06 leaves a force of 2.4 eV/Å, net of any in the perfect cell, on an atom, so that state might gain up to some tenths of an eV by relaxing. With self-interaction taken out, the study in r²SCAN traps a hole 1.24 eV from the valence-band top, at a charge of −1. Methods can differ by half an eV or more on such a carrier, even on one structure.", "At a charge of 0 at least one starting structure didn't settle, or rearranged the whole cell, and is left out. At a charge of 0 or above, the vacancy's holes can bond the anions around it in many ways. So further starting structures brought those anions together, or moved one towards the empty site. The most promising new structures, if any, were also relaxed in r²SCAN, and count where it finds them clearly lower. A still lower one isn't ruled out.", "These further numbers aren't settled. A state at a charge of −1 isn't counted, since a carrier is bound less than in r²SCAN with its self-interaction taken out. If it is counted, then by HSE06's own states, at +2, +1, 0, −1 and −2, the metastable (−1/−2) lies 0.44 eV above the valence-band top.", "HSE06 often makes so wide a gap too narrow, by a few tenths of an eV or, in the widest, by over 2 eV, so levels may lie further from one edge or both than is given, and one just inside the true gap may be missed."]}, "run_times": {"this_property": ["Our DFT code, r²SCAN single point (32 atoms, 24 k-points): 16 s on 4 vCPUs (AMD EPYC).", "Our DFT code, HSE06 single point with band energies (32 atoms, 18 k-points, bands at 1 k-point): 92 s on 16 vCPUs (AMD EPYC).", "Our DFT code, r²SCAN single point with band energies (32 atoms, 75 k-points, bands at 4 k-points): 11 s on 16 vCPUs (AMD EPYC).", "Our DFT code, r²SCAN DFPT Γ-point phonons, permittivity and Born charges with their ground state (32 atoms, 24 k-points, further k-points of its own for the field's response): 2.1 min on 16 vCPUs (AMD EPYC).", "pydefect, finite-size charge corrections, 37 runs: 2 to 6 s each on 4 vCPUs, summing to 98 s.", "Its runs, timed or not, include those on the perfect crystal, and the semilocal search for the defect's structures."]}}